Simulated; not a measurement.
{"formula": "CsCeS2Cl", "space_group": "P2_1/m", "property": "effective masses", "method": {"name": "r²SCAN+rVV10 without spin–orbit coupling or phonons, as the bare bands' conductivity masses, averaged over each edge's carriers at 300 K", "program": "The DFT code and BoltzTraP2 26.3.1"}, "notes": ["A carrier's mass is the harmonic mean over directions.", "The distance to the next band is the least at one k-point, among the states within 0.1 eV of the edge.", "A density-of-states mass gives the effective density of states at 300 K, and can lie under the conductivity mass where a band isn't parabolic.", "Values are capped at 50 mₑ. A heavier mass is only rough, and the interpolation's noise can make it far too light.", "Coordinates of k are in the reciprocal axes of the conventional cell.", "The remaining notes are on the crystal's structure and ground state.", "The gap in r²SCAN+rVV10 is typically 20 to 30% too narrow, by our tests."], "caution": "Some of these results are doubtful; see the notes after them.", "values": {"electron_mass_mₑ": "over 50", "electron_masses_by_direction_mₑ": {"along b": "over 50", "along a": "over 50", "normal to the ab plane": "over 50"}, "electron_density_of_states_mass_mₑ": 31, "effective_density_of_conduction_states_at_300_K_per_cm3": 4.4e+21, "conduction_bottom_at": "Γ", "distance_to_the_next_conduction_band_eV": 0.0, "hole_mass_mₑ": 3.6, "hole_masses_by_direction_mₑ": {"along a": 1.7, "along b": 4.4, "normal to the ab plane": "over 50"}, "hole_density_of_states_mass_mₑ": 5.0, "effective_density_of_valence_states_at_300_K_per_cm3": 2.8e+20, "valence_top_at": "zone-boundary point k = (0.5, 0, 0)", "distance_to_the_next_valence_band_eV": 0.04}, "structure": {"cell": {"a": 8.644, "b": 4.109, "c": 9.373, "beta": 98.68}, "sites": [["Cs", "2e", 0.1663, 0.25, 0.2878], ["Ce", "2e", 0.672, 0.25, 0.1373], ["S", "2e", 0.1444, 0.25, 0.9027], ["S", "2e", 0.54, 0.25, 0.8477], ["Cl", "2e", 0.7798, 0.25, 0.4198]], "relaxed_in": "r²SCAN+rVV10", "starting_structure": "a calculated one from the Alexandria database"}, "ground_state": {"method": "r²SCAN+rVV10", "program": "dft", "energy_above_hull_meV_per_atom": 113, "magnetic_order": "none"}, "notes_on_the_results": {"notes": ["The conduction band comes within 0.02 eV of its bottom at the zone-boundary point k = (0.5, 0, 0) too.", "Electrons, whose edge lies at Γ: 88 mₑ along b, 1000 along a and 5400 normal to the ab plane, with a harmonic mean of 240. Their band comes within 0.02 eV of that edge at the zone-boundary point k = (0.5, 0, 0), where the gap counts as direct. Their density-of-states mass, with all bands and valleys, is 31.3 mₑ. At the edge's own wavevector, the next band lies 0.05 eV higher. Among the states within 0.1 eV of the edge, that vertical distance falls to zero.", "Holes, whose edge lies at the zone-boundary point k = (0.5, 0, 0): 1.68 mₑ along a, 4.41 along b and 170 normal to the ab plane, with a harmonic mean of 3.63. Their density-of-states mass, with all bands and valleys, is 5.05 mₑ. At the edge's own wavevector, the next band lies 0.31 eV lower. Among the states within 0.1 eV of the edge, that vertical distance falls to about 0.04 eV.", "HSE06 puts the conduction bottom at zone-boundary point k = (0, 0.5, 0.5), so the electrons' masses may differ from these.", "The conduction band may be cerium's 4f, which r²SCAN misplaces.", "The remaining notes are on the crystal's structure and ground state.", "The crystal's relaxation moved far from the starting structure."], "on_the_method": {"known_error": "We have no test on bands as narrow as its electrons' and holes', whose masses depend strongly on the functional, and whose real carriers often hop as small polarons."}}, "run_times": {"this_property": ["r²SCAN+rVV10 single point with band energies, 5 runs (10 atoms, 36 k-points): from 11 s (bands at 48 k-points) to 51 s (bands at 320 k-points) on 16 vCPUs, summing to 2.0 min.", "BoltzTraP2, band interpolation and Boltzmann transport (10 atoms, 19 bands, 559 irreducible k-points): 6 s on 4 vCPUs (AMD EPYC).", "Together these used 33 vCPU-minutes."]}}